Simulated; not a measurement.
{"formula": "NaCa3Sb2H", "space_group": "Immm", "property": "electric field gradients and quadrupole couplings", "method": {"name": "r²SCAN+rVV10", "program": "dft", "known_error": "In our tests on 74 crystals, 83 quadrupole couplings of various elements lay typically 10% from the measured ones, and within 25% four times in five, though small ones can be far off."}, "notes": ["The gradients are for atoms at rest. Vzz is the tensor's principal value of largest size. A coupling is the size of eQVzz/h, for the isotope's tabulated quadrupole moment Q (Stone, IAEA, INDC(NDS)-0833, 2021). A site's number counts its element's sites in the structure's order.", "Spin–orbit coupling is left out, which can move the gradients at and beside Sb. In our tests it moved some heavy elements' by next to nothing, and Bi's in Bi₂Se₃ by over half.", "Our tests had no ²H.", "The remaining notes are on the crystal's structure and ground state.", "The gap in r²SCAN+rVV10 is typically 20 to 30% too narrow, by our tests."], "caution": "Some of these results are doubtful; see the notes after them.", "values": {"sites": {"Na": {"Vzz_1e21_V_per_m2": 0.25, "asymmetry": 0.97, "isotope": "23Na", "quadrupole_coupling_size_MHz": 0.626, "highest_NQR_line_MHz": 0.359}, "Ca1": {"Vzz_1e21_V_per_m2": -1.09, "asymmetry": 0.87, "isotope": "43Ca", "quadrupole_coupling_size_MHz": 1.07, "highest_NQR_line_MHz": 0.211}, "Ca2": {"Vzz_1e21_V_per_m2": 0.78, "asymmetry": 0.39, "isotope": "43Ca", "quadrupole_coupling_size_MHz": 0.771, "highest_NQR_line_MHz": 0.163}, "Sb": {"Vzz_1e21_V_per_m2": 2.76, "asymmetry": 0.16, "Vzz_axis": "along b", "isotope": "121Sb", "quadrupole_coupling_size_MHz": 36.3, "highest_NQR_line_MHz": 10.8}, "H": {"Vzz_1e21_V_per_m2": -0.23, "asymmetry": 0.98, "isotope": "2H", "quadrupole_coupling_size_MHz": 0.016, "highest_NQR_line_MHz": 0.016}}}, "structure": {"cell": {"a": 4.527, "b": 4.672, "c": 16.687}, "sites": [["Na", "2a", 0, 0, 0], ["Ca", "2c", 0.5, 0.5, 0], ["Ca", "4j", 0.5, 0, 0.174], ["Sb", "4j", 0.5, 0, 0.3636], ["H", "2b", 0, 0.5, 0.5]], "relaxed_in": "r²SCAN+rVV10", "starting_structure": "a calculated one from the Alexandria database"}, "ground_state": {"method": "r²SCAN+rVV10", "program": "dft", "energy_above_hull_meV_per_atom": 3, "magnetic_order": "none"}, "notes_on_the_results": {"notes": ["By Löwdin's projections, Sb's p orbital along the axis of Vzz holds 1.46 electrons, and the two across it 1.46 each on average. These counts move charge from anions to cations, so they compare only between sites with like neighbours, and to about 0.03 electron. In our tests an imbalance of under 0.2 electron followed the gradient poorly.", "Where the asymmetry is near 1, Vzz's sign and axis say little."]}, "run_times": {"this_property": ["r²SCAN+rVV10 single point with electric field gradients (7 atoms, 240 k-points): 22 s on 4 vCPUs (Intel Xeon).", "r²SCAN+rVV10 single point (7 atoms, 240 k-points): 20 s on 4 vCPUs (Intel Xeon).", "Together these used 2.8 vCPU-minutes."]}}